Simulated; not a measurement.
{"formula": "Ca5GeSb2", "space_group": "Pnma", "property": "Mössbauer parameters", "of": {"nucleus": "121Sb"}, "method": {"name": "r²SCAN+rVV10", "program": "dft", "known_error": "In our tests its isomer shifts missed 16 measured ones by 0.5 mm/s on average, and its quadrupole couplings missed 83 measured ones of various elements, three of them Sb's, by 10% in the median."}, "notes": ["The parameters are for atoms at rest. Velocities are for the γ ray of 37.13 keV. The coupling is eQVzz, for the ground level's tabulated quadrupole moment Q of −543 mb (Stone, IAEA, INDC(NDS)-0833, 2021).", "The isomer shift is against InSb, from the density at the nucleus by a straight line that is fitted to the measured shifts of 16 sites. In our tests that line put InSb itself at +0.47 mm/s, and not at zero. How well it ranks similar crystals hasn't been tested.", "Spin–orbit coupling is left out, which can move the gradients at and beside Sb. In our tests it moved some heavy elements' by next to nothing, and Bi's in Bi₂Se₃ by over half.", "The remaining notes are on the crystal's structure and ground state.", "Without spin–orbit coupling, a narrow gap in r²SCAN+rVV10 of a compound of Sb, Te, Hg or Tl can be too wide as well as too narrow."], "values": {"sites": {"Sb": {"isomer_shift_mm_per_s": 1.48, "quadrupole_coupling_mm_per_s": -2.09, "Vzz_1e21_V_per_m2": 4.77, "asymmetry": 0.68, "Vzz_axis": "at 59° to its shortest bond (to Ca)"}}}, "structure": {"cell": {"a": 12.827, "b": 9.362, "c": 7.983}, "sites": [["Ca", "4c", 0.0002, 0.25, 0.052], ["Ca", "4c", 0.1932, 0.25, 0.6569], ["Ca", "4c", 0.2843, 0.25, 0.1801], ["Ca", "8d", 0.0831, 0.5252, 0.3325], ["Ge", "4c", 0.0058, 0.25, 0.4474], ["Sb", "8d", 0.1695, 0.0048, 0.9547]], "relaxed_in": "r²SCAN+rVV10", "starting_structure": "a guess, made by putting other elements into another crystal's structure, and relaxing or resizing it with learned potentials"}, "ground_state": {"method": "r²SCAN+rVV10", "program": "dft", "energy_above_hull_meV_per_atom": 0, "magnetic_order": "none"}, "notes_on_the_results": {"notes": ["By Löwdin's projections, Sb's valence shell holds 1.58 s and 4.28 p electrons, of which the p orbital along the axis of Vzz holds 1.41 electrons, and the two across it 1.44 each on average. These counts move charge from anions to cations, so they compare only between sites with like neighbours, and to about 0.03 electron. In our tests an imbalance of under 0.2 electron followed the gradient poorly. In a few test crystals an s electron was worth about −19 mm/s of shift, and a p electron +1."]}, "run_times": {"this_property": ["r²SCAN+rVV10 single point with electric field gradients (32 atoms, 54 k-points): 28 s on 16 vCPUs (AMD EPYC).", "r²SCAN+rVV10 single point (32 atoms, 54 k-points): 50 s on 16 vCPUs (AMD EPYC).", "Together these used 21 vCPU-minutes."]}}